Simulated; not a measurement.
{"film": "amorphous In–Ga oxide (In:Ga = 1:2)", "defect": "one H in an oxygen vacancy", "method": "Plane-wave PAW DFT in VASP 6.6.1, with the potentials In_d, Ga_d_GW, Zn, O and H, at 450 eV, in a periodic amorphous cell of about 72 metal atoms, made self-consistent at the one k-point (¼, ¼, ¼). Each run begins with a rough one in PBEsol, which in a charged cell gives a BRMIX warning, as it starts from neutral atoms. Every run is a single point at a structure that r²SCAN relaxed in our DFT code, in a cell that a learned potential had quenched. A defect's structure is a minimum from a search about one site. It needn't be the lowest there, nor its charge the stable one. The cell has one defect for about 100 O, and a uniform background cancels any charge. Its O are matched to the perfect film's by the least movement, which also names any vacant site, and a distance from the defect is from the nearest of that site and its H. r²SCAN and LAK are meta-GGAs, and HSE06 is a screened hybrid. A quadrupole coupling, as NMR sees it, is C_Q = eQV_zz/h, where V_zz is the largest principal value in size of the electric field gradient at the nucleus, with the atoms at rest and no spin. η is that tensor's asymmetry, from 0 to 1, and near 1 the sign of C_Q means little. Q is 2.85783 for ²H, −25.58 for ¹⁷O, 772 for ¹¹⁵In, 107 for ⁷¹Ga and 122 for ⁶⁷Zn, in mb (Pyykkö, Mol. Phys. 116, 1328, 2018), the last good to 8%. The cores are frozen, so their polarisation is left out. The atoms described are any H, any hydroxyl's O, the nearest metal to any H on metal and, where electrons are trapped, the nearby metal or pair of metals whose spheres gain most s electrons in r²SCAN. Beside an H, those must also match the metals that hold the electrons in our DFT code. If that leaves no O or no metal, the most changed one is added, which is that within 4 Å whose 1s level the defect moves most, up or down. In, Ga and Zn count as bonded to O within 2.65, 2.35 and 2.5 Å, and to H within 2.45, 2.2 and 2.25, and H to O within 1.3.", "film's_making": "The film is modelled by 8 cubic, periodic and stoichiometric cells of 180 atoms, with no surface and no hydrogen of their own. A learned potential cooled each from a melt, at 10 K/ps from 1,900 to 700 K, at no pressure. r²SCAN relaxed the cells to zero pressure, though a cube keeps a shear stress of about 1 GPa, and aged them: it put a vacancy (neutral, and +2) or a proton at each O, or a hydride beside each metal atom, relaxed, undid that and relaxed again, and kept any form that was over 0.04 eV lower with no O–O or metal–metal bond. A wider search can still find lower ones. A sputtered or ALD film isn't made so, and its structure may differ.", "known_errors": "Against PySCF's r²SCAN with all electrons in 11 small molecules, the gradients at In, Ga and Zn were on average 10 to 12% too small with the usual potentials, and 2 to 4% with semicore ones, which free the next s and p shells. With either they were about 4% too small at O, and 3% too large at H. In four cells of amorphous InGaZnO₄, semicore potentials raised In's by 10%, Ga's by 9% and Zn's by 4%. No value here is corrected for that. In five defects' cells with the usual potentials, a cutoff of 600 eV or four k-points moved an element's in r²SCAN by under 1% on average. No larger cell was tried, and no second code has repeated a film.", "lab_check": "Against seven measured couplings of Zn, Ga and O in crystalline oxides and hydroxides, r²SCAN's median miss was 20%, which misses our bar of 15%, LAK's 20% and HSE06's 18%. r²SCAN's were 20 to 26% too small at three Ga, 43% at the one Zn, and up to 17% too large at three O. With semicore potentials, which we tried afterwards, its median miss was 18%. We found none at In or H, or in a film.", "series": "Quadrupole couplings: single H atoms in oxygen vacancies in amorphous In–Ga oxide (In:Ga = 1:2)", "cell": {"name": "cell 6, site 160", "atoms_with_no_defect": "In24 Ga48 O108", "side_Å": 13.07, "film's_density_g/cm³": 5.82}, "charge": "+1", "hydrogen_is": "H on metal", "metals_about_the_vacant_site_in_the_perfect_film": "InGa3", "atoms_within_4_Å_of_the_defect_or_described_below,_by_their_numbers_in_this_cell,_xyz_in_Å": "the vacant site: 0.18 -0.26 -0.13; H 179: 0.00 0.00 0.00; Ga 47: -0.60 0.18 1.58; Ga 64: -0.25 1.01 -1.45; Ga 52: 2.54 -0.26 0.08; O 132: -0.94 -0.78 -2.22; O 120: 2.24 -0.05 -1.69; O 89: 2.02 0.84 1.43; O 121: 0.70 2.53 -0.66; In 23: -0.57 -2.61 -1.29; O 74: -0.44 2.01 1.81; O 141: -2.08 1.39 -1.22; O 110: 0.23 -2.96 0.64; O 163: -2.30 -0.40 1.60; O 127: 0.31 -0.79 2.83; Ga 27: 1.28 2.51 1.11; O 156: 1.32 -2.69 -2.12; O 81: 3.02 -1.88 0.75; O 112: 0.32 1.35 -3.20; In 2: -3.02 -0.30 -2.23; Ga 46: 2.24 -1.40 -3.13", "nuclei": [{"nucleus": "²H of atom 179", "is": "an H on metal", "neighbours_(and_how_many_O_each_metal_has)": "Ga at 1.70 Å (3 O), Ga at 1.79 Å (4 O); nearest O at 2.54 and 2.61 Å", "C_Q_MHz": {"r²SCAN": 0.062, "LAK": 0.064, "HSE06": 0.065}, "η": {"r²SCAN": 0.29, "LAK": 0.28, "HSE06": 0.3}}, {"nucleus": "¹⁷O of atom 120", "is": "the most changed O within 4 Å", "neighbours_(and_how_many_O_each_metal_has)": "Ga at 1.80 Å (4 O), Ga at 1.98 Å (5 O), In at 2.29 Å (6 O)", "from_the_defect_Å": 2.59, "in_the_perfect_film": "Ga at 1.83 Å (5 O), Ga at 1.93 Å (5 O), In at 2.16 Å (6 O)", "moved_from_there_Å": 0.15, "in_the_perfect_film_in_r²SCAN": {"C_Q_MHz": 3.65, "η": 0.97}, "C_Q_MHz": {"r²SCAN": -3.94, "LAK": -3.75, "HSE06": -4.04}, "η": {"r²SCAN": 0.59, "LAK": 0.59, "HSE06": 0.61}}, {"nucleus": "⁷¹Ga of atom 47", "is": "the nearest metal to an H on metal", "neighbours": "O at 1.80, 1.83 and 1.85 Å; H at 1.70 Å; nearest metal Ga at 3.03 Å", "from_the_defect_Å": 1.7, "in_the_perfect_film": "O at 1.80, 1.83, 1.86 and 1.90 Å; nearest metal Ga at 3.09 Å", "moved_from_there_Å": 0.07, "in_the_perfect_film_in_r²SCAN": {"C_Q_MHz": 9.4, "η": 0.07}, "C_Q_MHz": {"r²SCAN": 16.9, "LAK": 17.0, "HSE06": 18.0}, "η": {"r²SCAN": 0.1, "LAK": 0.1, "HSE06": 0.1}}], "other_atoms_within_4_Å": {"columns": "the atom (and its neighbours), its distance from the defect in Å, C_Q in MHz in the perfect film in r²SCAN, the same here in r²SCAN, LAK and HSE06, and η here in r²SCAN", "rows": ["Ga 64 (4 O and 1 H, was 4 O) 1.79 15.4 12.8 13.0 13.5 0.86", "Ga 52 (4 O, was 5 O) 2.37 26.5 28.2 28.5 29.3 0.55", "O 132 (In2Ga2, was In2Ga) 2.43 -3.71 2.60 2.49 -2.70 1.00", "O 89 (InGa2) 2.61 5.38 5.55 5.28 5.69 0.47", "O 121 (Ga3) 2.70 5.93 6.18 5.83 6.37 0.34", "In 23 (5 O, was 6 O) 2.72 287 228 226 238 0.53", "O 74 (Ga3) 2.74 5.89 5.91 5.53 6.13 0.20", "O 141 (InGa2) 2.78 4.28 4.13 3.87 4.28 0.60", "O 110 (In2Ga) 2.81 5.21 5.09 4.78 5.27 0.11", "O 163 (InGa2) 2.83 -4.93 -4.98 -4.68 -5.18 0.99", "O 127 (InGa2) 2.95 5.50 5.54 5.17 5.76 0.59", "Ga 27 (4 O, was 5 O) 3.03 16.0 -17.3 -17.5 -18.0 0.72", "O 156 (InGa2) 3.34 5.07 5.00 4.59 5.25 0.56", "O 81 (InGa2) 3.39 5.70 5.66 5.28 5.90 0.22", "O 112 (Ga3) 3.47 6.30 6.14 5.80 6.32 0.28", "In 2 (6 O) 3.77 127 -108 -106 -114 0.78", "Ga 46 (5 O) 3.81 -16.4 -22.2 -22.4 -22.9 0.45"]}, "run_times": ["r²SCAN ground state, with core levels and field gradients, in VASP, 2 runs (180 atoms): 675 to 742 s each on 16 vCPUs (AMD EPYC, Intel Xeon).", "LAK ground state, with core levels and field gradients, in VASP (180 atoms): 863 s on 16 vCPUs (Intel Xeon).", "HSE06 ground state, with core levels and field gradients, in VASP (180 atoms): 3,231 s on 16 vCPUs (Intel Xeon)."]}